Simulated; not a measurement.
{"material": "amorphous SiO₂/largely crystalline HfO₂ with an oxide layer of 50% Al and 50% In", "family": "dipole layers between amorphous silica and largely crystalline hafnia", "design": {"dopant": "Al", "codopant": "In", "share": 50}, "added_cations_1e14_per_cm2": {"Al": 3.63, "In": 3.63}, "method": "Learned potentials made this structure. NEP89 quenched the two films, and PET-MAD relaxed them, and then, with every mass set to 25 u, melted the middle of the stack at 5000 K, held it at 3200 K for 4.5 ps, cooled it to 1400 K in 9 ps and then to 100 K, and relaxed it. r²SCAN at 500 eV (PAW, Γ point, dipole correction) then relaxed it for up to 12 steps, towards 0.12 eV/Å. Atoms tagged 0 stayed where the potentials put them, and those tagged 2 moved as one body. The undoped stacks' and crystalline oxides' values were calculated beforehand in the DFT code, with the same PAW files. A threshold shift is the vacuum step of a blank, which is the same stack with a layer of HfO₂, less this stack's.", "check_against_measurements": "This method missed its check: for six elements, differences between mean shifts were 0.32 V off, where 0.25 was allowed and predicting no change gives 0.44. That supports a large change's direction, and not its size. The other quantities are unchecked. Measured with Al alone, in other stacks: +40 mV for each 10¹⁴/cm² (Suarez-Segovia et al., IEEE Electron Device Letters), and +0.12 V for 0.56 nm of its oxide (Zheng et al., IEEE Transactions on Electron Devices, 2022). No measured shift was compared for In.", "limits": "There is no silicon channel, gate metal or fixed charge, and the layer was put at the interface by hand. The potentials have no explicit long-range electrostatics. PET-MAD's energies favour large dipoles more than r²SCAN's do, so it probably exaggerates differences between layers. The slab's free faces can set its gap. The melt's height is fixed by an assumed volume for each oxide, which the added thickness mostly repeats.", "note": "This is one small glass. Its step scatters from glass to glass by 0.6 to 1.2 V, depending on the layer, so only the mean of many is a prediction. A state's shares are as the DFT code divides it among the atoms, and another division would give other shares.", "zero_of_the_shifts": "The blank only adds HfO₂ to HfO₂, which should shift nothing, yet its vacuum step lies 0.26 ± 0.05 V from that of the stack with no layer, for an unknown cause. So the zero of these shifts is unsure by about that much, and those from the blank were mostly more negative than the measured ones.", "threshold_shift_of_all_cells_V": {"mean": 0.037, "standard_error": 0.075, "cells": 128, "mean_from_the_stack_with_no_layer": 0.302}, "r2SCAN": {"vacuum_step_hafnia_less_silica_eV": -2.15, "slab_gap_eV": 3.324, "highest_filled_state_shares": {"O": 0.96, "Si": 0.03, "Hf": 0.0, "Al": 0.01, "In": 0.0}, "lowest_empty_state_shares": {"O": 0.51, "Si": 0.0, "Hf": 0.15, "Al": 0.0, "In": 0.34}, "threshold_shift_V": -0.235, "largest_force_left_eV_per_angstrom": 0.05, "dopants": {"Al": {"effective_coordination_number": 4.28, "oxygen_bond_angstrom": 1.816, "share_of_its_oxygens_on_Si": 0.41, "share_of_its_oxygens_on_Hf": 0.65}, "In": {"effective_coordination_number": 5.08, "oxygen_bond_angstrom": 2.162, "share_of_its_oxygens_on_Si": 0.3, "share_of_its_oxygens_on_Hf": 0.8}}, "Si_O_Si_bridges": 41, "oxygens_on_one_Si": 14, "O_O_bonds": 0}, "structure_from_the_learned_potentials": {"cell_angstrom": [10.5, 10.5, 29.0], "elements": "O Si Si Si O O O Si O O O Si Si O Si O Si Si Si O Si O O Si O O O Si Si O O O O O Si O O Si O O Si O O O O Si O O Si O O O O Si O Si O O O Si Si O O Si O O O O O O O O Hf O O Hf O O O O Hf O O Hf Hf O Hf O O O Hf O Hf O O O O O Hf O Hf O O O Hf O O Hf O O Hf Hf O O Hf O O O O Hf Hf O O O O Hf O Hf O O Hf O O O Hf O O O Hf O Hf O O Hf O Al In O Al O O O In Al In Al O O O In O O O O", "tags": "11100011111001000110111001011001110001011000001100101011000001110010000121212211121221122211111221212111221211112122221122111122221211222222112111111111111111111111", "positions_angstrom": [[3.017, 10.461, 12.672], [3.368, 3.495, 11.463], [6.583, 7.116, 9.272], [1.159, 3.825, 6.094], [6.919, 7.622, 6.11], [6.469, 1.469, 6.332], [9.866, 4.49, 10.085], [8.26, 4.493, 10.486], [9.036, 8.325, 15.204], [1.29, 8.338, 12.915], [1.174, 10.203, 10.902], [8.874, 3.632, 6.42], [10.361, 4.846, 8.595], [2.45, 3.671, 14.824], [3.841, 4.795, 5.898], [1.033, 4.197, 7.681], [7.846, 0.888, 7.009], [8.194, 1.418, 10.02], [4.398, 0.7, 12.208], [4.77, 3.497, 5.499], [9.07, 4.289, 13.469], [9.797, 1.134, 9.973], [10.348, 5.929, 16.035], [8.081, 8.376, 6.994], [1.217, 0.791, 8.331], [8.25, 4.525, 12.091], [1.856, 8.238, 7.512], [4.366, 9.194, 10.093], [0.396, 0.041, 9.522], [8.982, 2.022, 6.713], [10.392, 9.069, 8.964], [0.132, 4.908, 13.563], [4.913, 0.014, 10.854], [5.553, 8.071, 10.123], [2.26, 1.358, 7.228], [3.602, 4.779, 7.497], [3.718, 9.927, 8.722], [8.011, 7.785, 13.977], [2.317, 4.683, 5.306], [7.776, 3.015, 9.972], [3.344, 4.909, 14.159], [7.567, 8.204, 8.553], [1.594, 2.268, 6.08], [10.159, 4.002, 5.468], [4.715, 6.122, 5.577], [6.066, 3.047, 6.382], [7.427, 8.963, 13.095], [3.149, 8.51, 10.942], [0.318, 7.854, 7.988], [0.245, 6.421, 8.761], [4.288, 2.302, 12.085], [8.157, 9.908, 6.453], [2.381, 6.119, 14.802], [4.162, 3.597, 8.44], [7.374, 7.74, 17.744], [5.706, 6.199, 15.565], [7.372, 3.883, 5.858], [3.384, 2.216, 8.041], [7.768, 0.681, 8.594], [3.17, 9.232, 7.345], [5.41, 7.195, 6.586], [3.965, 3.931, 10.014], [7.365, 5.826, 9.963], [2.086, 9.308, 11.9], [5.585, 6.609, 8.101], [2.811, 0.039, 6.452], [1.855, 2.966, 11.438], [9.612, 7.793, 6.867], [8.996, 4.578, 7.742], [4.389, 8.449, 6.654], [5.712, 3.369, 7.954], [5.604, 0.499, 13.315], [4.257, 0.05, 23.265], [6.797, 6.936, 14.64], [5.73, 0.052, 21.881], [2.96, 10.262, 19.424], [2.965, 8.808, 23.638], [8.25, 7.05, 21.686], [7.943, 0.707, 14.627], [1.68, 3.454, 17.915], [1.658, 10.293, 15.781], [8.253, 3.551, 21.687], [2.102, 5.324, 20.064], [4.258, 3.551, 23.268], [6.842, 5.304, 22.172], [9.347, 9.15, 18.655], [2.873, 3.562, 19.53], [5.725, 7.052, 21.878], [0.158, 1.801, 23.689], [0.158, 8.802, 23.691], [8.337, 9.394, 16.794], [4.772, 0.324, 18.609], [8.487, 3.631, 19.639], [9.625, 1.89, 19.475], [4.77, 3.644, 18.819], [3.004, 0.052, 21.68], [5.405, 8.8, 23.694], [1.706, 8.726, 20.023], [9.509, 3.551, 23.269], [7.024, 8.955, 20.004], [1.591, 5.306, 22.166], [0.782, 1.114, 14.507], [1.852, 0.365, 17.702], [2.175, 1.736, 20.006], [1.595, 1.803, 22.165], [0.474, 7.054, 21.876], [7.393, 3.456, 18.012], [6.845, 1.801, 22.174], [7.063, 1.859, 20.092], [9.305, 5.269, 18.749], [5.445, 0.404, 15.363], [1.365, 4.728, 16.36], [5.729, 3.552, 21.881], [6.992, 5.227, 19.982], [1.594, 8.804, 22.164], [0.478, 0.053, 21.875], [0.156, 5.303, 23.691], [5.403, 5.302, 23.694], [4.289, 8.742, 20.01], [5.985, 1.892, 18.237], [9.507, 7.052, 23.268], [8.256, 0.045, 21.688], [6.254, 9.495, 16.465], [10.047, 3.041, 16.279], [6.406, 5.425, 16.842], [8.418, 0.112, 19.649], [3.002, 3.554, 21.684], [9.512, 0.049, 23.267], [8.216, 5.304, 23.642], [8.218, 1.804, 23.643], [0.342, 7.04, 14.241], [2.962, 5.307, 23.637], [2.364, 6.102, 17.485], [3.292, 8.552, 17.821], [6.843, 8.802, 22.171], [2.998, 7.061, 21.682], [0.477, 3.554, 21.876], [2.966, 1.804, 23.637], [4.254, 7.053, 23.266], [5.406, 1.801, 23.694], [2.976, 7.166, 19.479], [8.084, 4.532, 14.695], [8.216, 8.801, 23.644], [5.478, 8.562, 18.326], [9.924, 0.317, 16.439], [9.527, 1.558, 15.051], [8.374, 7.154, 19.46], [3.428, 4.739, 12.553], [2.912, 7.43, 16.4], [5.545, 2.039, 16.339], [4.656, 7.296, 16.116], [3.555, 10.499, 15.406], [1.075, 2.806, 13.277], [7.401, 0.183, 12.978], [0.34, 1.781, 17.825], [5.868, 5.102, 18.547], [9.49, 2.662, 13.536], [1.488, 8.319, 15.675], [7.66, 0.807, 11.399], [8.564, 4.767, 16.629], [7.566, 0.551, 17.918], [9.136, 6.918, 13.215], [4.895, 6.567, 18.86], [4.827, 5.086, 14.745]]}, "structure_after_r2SCAN": {"cell_angstrom": [10.5, 10.5, 29.0], "elements": "O Si Si Si O O O Si O O O Si Si O Si O Si Si Si O Si O O Si O O O Si Si O O O O O Si O O Si O O Si O O O O Si O O Si O O O O Si O Si O O O Si Si O O Si O O O O O O O O Hf O O Hf O O O O Hf O O Hf Hf O Hf O O O Hf O Hf O O O O O Hf O Hf O O O Hf O O Hf O O Hf Hf O O Hf O O O O Hf Hf O O O O Hf O Hf O O Hf O O O Hf O O O Hf O Hf O O Hf O Al In O Al O O O In Al In Al O O O In O O O O", "tags": "11100011111001000110111001011001110001011000001100101011000001110010000121212211121221122211111221212111221211112122221122111122221211222222112111111111111111111111", "positions_angstrom": [[3.046, 10.519, 12.638], [3.375, 3.583, 11.41], [6.575, 7.133, 9.26], [1.159, 3.825, 6.094], [6.919, 7.622, 6.11], [6.469, 1.469, 6.332], [9.87, 4.5, 10.088], [8.248, 4.523, 10.423], [9.062, 8.474, 15.026], [1.271, 8.447, 12.834], [1.208, 10.28, 10.858], [8.874, 3.632, 6.42], [10.361, 4.846, 8.595], [2.479, 3.831, 14.706], [3.841, 4.795, 5.898], [1.033, 4.197, 7.681], [7.846, 0.888, 7.009], [8.202, 1.47, 9.976], [4.405, 0.776, 12.149], [4.77, 3.497, 5.499], [9.039, 4.394, 13.377], [9.795, 1.155, 9.952], [10.358, 6.104, 15.918], [8.081, 8.376, 6.994], [1.217, 0.791, 8.331], [8.189, 4.584, 12.024], [1.856, 8.238, 7.512], [4.388, 9.223, 10.078], [0.381, 0.052, 9.498], [8.982, 2.022, 6.713], [10.392, 9.069, 8.964], [0.109, 5.011, 13.47], [4.928, 0.067, 10.815], [5.567, 8.102, 10.12], [2.26, 1.358, 7.228], [3.602, 4.779, 7.497], [3.718, 9.927, 8.722], [8.025, 7.914, 13.817], [2.317, 4.683, 5.306], [7.78, 3.057, 9.884], [3.358, 5.071, 14.036], [7.567, 8.204, 8.553], [1.594, 2.268, 6.08], [10.159, 4.002, 5.468], [4.715, 6.122, 5.577], [6.066, 3.047, 6.382], [7.453, 9.094, 12.941], [3.18, 8.55, 10.943], [0.318, 7.854, 7.988], [0.245, 6.421, 8.761], [4.256, 2.374, 12.06], [8.157, 9.908, 6.453], [2.388, 6.284, 14.656], [4.162, 3.597, 8.44], [7.404, 7.96, 17.555], [5.715, 6.384, 15.431], [7.372, 3.883, 5.858], [3.384, 2.216, 8.041], [7.768, 0.681, 8.594], [3.17, 9.232, 7.345], [5.41, 7.195, 6.586], [4.016, 3.987, 9.989], [7.361, 5.848, 9.923], [2.112, 9.39, 11.844], [5.585, 6.609, 8.101], [2.811, 0.039, 6.452], [1.854, 3.093, 11.347], [9.612, 7.793, 6.867], [8.996, 4.578, 7.742], [4.389, 8.449, 6.654], [5.712, 3.369, 7.954], [5.619, 0.61, 13.254], [4.309, 0.285, 23.082], [6.808, 7.101, 14.503], [5.782, 0.286, 21.697], [3.002, 10.497, 19.252], [3.017, 9.042, 23.454], [8.302, 7.284, 21.503], [8.001, 0.773, 14.593], [1.745, 3.642, 17.748], [1.626, 10.447, 15.664], [8.305, 3.785, 21.504], [2.12, 5.546, 19.888], [4.31, 3.785, 23.085], [6.894, 5.538, 21.989], [9.366, 9.383, 18.444], [2.914, 3.8, 19.36], [5.777, 7.286, 21.695], [0.21, 2.035, 23.505], [0.21, 9.036, 23.508], [8.332, 9.634, 16.566], [4.79, 0.559, 18.396], [8.536, 3.844, 19.47], [9.657, 2.102, 19.319], [4.808, 3.86, 18.669], [3.056, 0.286, 21.497], [5.457, 9.034, 23.51], [1.742, 8.963, 19.85], [9.562, 3.785, 23.086], [7.058, 9.187, 19.821], [1.643, 5.54, 21.983], [0.796, 1.263, 14.368], [1.862, 0.55, 17.572], [2.211, 1.976, 19.833], [1.647, 2.037, 21.982], [0.526, 7.288, 21.692], [7.438, 3.667, 17.847], [6.897, 2.035, 21.99], [7.096, 2.088, 19.912], [9.353, 5.482, 18.601], [5.389, 0.621, 15.271], [1.381, 4.9, 16.211], [5.782, 3.786, 21.698], [7.028, 5.447, 19.809], [1.646, 9.038, 21.981], [0.531, 0.287, 21.692], [0.208, 5.537, 23.508], [5.455, 5.537, 23.511], [4.32, 8.97, 19.813], [6.01, 2.127, 18.063], [9.559, 7.286, 23.085], [8.308, 0.279, 21.505], [6.236, 9.695, 16.303], [10.092, 3.221, 16.142], [6.411, 5.636, 16.713], [8.432, 0.324, 19.451], [3.054, 3.788, 21.501], [9.564, 0.283, 23.084], [8.268, 5.538, 23.459], [8.27, 2.038, 23.46], [0.315, 7.18, 14.114], [3.014, 5.542, 23.454], [2.384, 6.288, 17.319], [3.308, 8.744, 17.636], [6.895, 9.036, 21.988], [3.05, 7.295, 21.499], [0.529, 3.788, 21.693], [3.018, 2.038, 23.454], [4.306, 7.288, 23.083], [5.458, 2.035, 23.511], [2.99, 7.392, 19.29], [8.058, 4.673, 14.595], [8.268, 9.035, 23.461], [5.492, 8.748, 18.128], [9.97, 0.492, 16.318], [9.56, 1.712, 14.944], [8.444, 7.39, 19.256], [3.453, 4.866, 12.442], [2.917, 7.608, 16.228], [5.583, 2.293, 16.17], [4.666, 7.493, 15.962], [3.522, 10.718, 15.346], [1.06, 2.971, 13.177], [7.415, 0.306, 12.934], [0.394, 1.987, 17.695], [5.887, 5.318, 18.404], [9.462, 2.774, 13.443], [1.48, 8.478, 15.544], [7.654, 0.944, 11.378], [8.586, 4.964, 16.494], [7.584, 0.782, 17.723], [9.123, 7.014, 13.066], [4.906, 6.768, 18.711], [4.836, 5.27, 14.619]]}, "run_times": ["melt and quench of 2 cells with the learned potential PET-MAD, 64 runs (164 atoms): 1,983 to 5,738 s each on 4 vCPUs (AMD EPYC, Intel Xeon).", "r²SCAN relaxation, 128 runs (164 atoms): 97 to 1,461 s each on 16 vCPUs (AMD EPYC, Intel Xeon).", "HSE06 single point, 4 runs (164 atoms): 412 to 609 s each on 16 vCPUs (AMD EPYC)."]}